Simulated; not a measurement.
{"material": "amorphous Hf₇₀Al₂₂Zr₈ oxynitride with 30% N", "nominal_atomic_percent": {"Al": 8.32, "Hf": 26.48, "N": 18.65, "O": 43.52, "Zr": 3.03}, "how_its_cells_were_made": "The learned potential PET-MAD-S 1.6 cooled 6 melts of about 98 atoms (starting temperature 4300 to 4400 K) at 94 to 97 K/ps, with its pressure corrected to DFT's, to 45% of their starting temperature, and then to 300 K in a few ps. VASP, in r²SCAN+rVV10 without spin, then relaxed each glass's atoms and volume at 0 K. Springs kept the hot anions from pairing. So fast a quench leaves more disorder than a real glass has, and the composition may really crystallise or unmix.", "cell": "Number 1 of 6. One cell's values scatter about the glass's.", "atoms_in_the_cell": {"Al": 8, "Hf": 26, "N": 18, "O": 43, "Zr": 3}, "structure": {"method": "A learned potential's quench, last relaxed in r²SCAN+rVV10 by our DFT code.", "cubic_cell_side_angstrom": 10.616, "positions_angstrom": {"Al": [[4.0, 4.4, 9.81], [6.03, 8.23, 9.47], [8.13, 0.02, 9.29], [5.06, 7.98, 3.62], [3.71, 5.26, 2.16], [1.71, 0.04, 8.28], [7.27, 5.83, 5.24], [1.18, 6.19, 8.75]], "Hf": [[9.29, 0.17, 6.29], [6.74, 3.11, 6.31], [2.33, 8.53, 2.96], [6.61, 8.74, 6.34], [6.85, 3.4, 9.8], [4.09, 0.37, 5.77], [10.03, 5.2, 6.64], [4.25, 2.09, 1.33], [10.2, 6.34, 3.28], [1.12, 3.76, 1.46], [4.91, 0.85, 8.76], [9.76, 2.99, 4.71], [4.24, 3.39, 4.32], [8.96, 6.19, 0.49], [10.09, 2.77, 8.67], [2.2, 2.92, 7.03], [1.71, 8.56, 6.11], [7.03, 4.36, 2.66], [7.34, 6.06, 8.3], [5.55, 9.81, 1.3], [2.3, 5.82, 4.7], [9.1, 2.11, 1.28], [2.74, 8.38, 9.85], [9.72, 8.19, 8.12], [4.27, 5.85, 7.33], [6.89, 0.68, 4.04]], "N": [[10.49, 2.96, 0.08], [0.26, 9.69, 7.15], [1.07, 7.55, 4.3], [0.22, 5.0, 4.77], [8.12, 6.02, 3.46], [3.47, 4.5, 5.83], [3.68, 6.74, 3.28], [8.11, 9.7, 4.91], [9.44, 7.9, 1.81], [5.76, 7.47, 7.84], [10.58, 3.04, 6.55], [2.52, 9.95, 4.78], [0.02, 5.44, 1.57], [8.41, 6.81, 6.67], [5.01, 3.92, 2.26], [3.3, 1.15, 7.58], [5.44, 1.86, 5.16], [7.79, 4.42, 0.73]], "O": [[5.46, 10.26, 7.21], [3.19, 7.1, 6.15], [0.68, 7.68, 9.57], [8.11, 9.48, 7.61], [7.33, 10.21, 2.31], [6.18, 5.1, 6.82], [8.15, 3.97, 8.33], [7.73, 1.62, 10.38], [7.93, 2.55, 3.05], [1.93, 8.06, 1.07], [8.96, 1.15, 8.15], [5.46, 9.66, 4.72], [0.61, 6.88, 7.14], [3.36, 4.05, 8.26], [10.45, 0.97, 4.77], [8.08, 1.76, 5.52], [6.51, 9.97, 9.77], [1.12, 10.07, 2.42], [1.6, 10.11, 9.98], [4.31, 0.42, 0.11], [6.17, 2.24, 8.06], [9.33, 9.4, 9.76], [2.48, 2.0, 2.11], [6.21, 7.96, 2.23], [9.39, 6.18, 9.12], [4.15, 9.29, 2.58], [0.04, 2.66, 2.84], [0.72, 4.56, 8.3], [4.64, 8.36, 10.53], [5.4, 1.04, 2.48], [5.58, 5.09, 9.36], [1.11, 1.71, 8.44], [2.72, 2.04, 5.06], [2.94, 6.45, 8.97], [2.96, 4.65, 0.6], [8.37, 4.31, 5.62], [4.83, 2.8, 10.14], [7.33, 7.22, 10.07], [2.51, 4.39, 3.2], [2.76, 9.15, 7.91], [6.22, 7.29, 4.87], [9.71, 0.33, 1.23], [6.12, 4.34, 4.59]], "Zr": [[0.11, 9.33, 0.69], [1.49, 0.92, 3.67], [7.94, 8.4, 3.14]]}}, "density": {"method": "The volume that VASP's r²SCAN+rVV10 gave after the learned potential's quench.", "known_error": "It was 4% from the measured density (root mean square) in 45 oxide glasses and dense films.", "g_per_cm3": 8.43}, "thermal_conductivity": {"method": "Calculated by the harmonic theory of Allen and Feldman, in r²SCAN+rVV10 without spin, by our plane-wave PAW DFT code. That relaxed the cell's atoms again at its volume, to 0.003 eV/Å, and found its force constants by perturbation theory, at 500 eV and Γ. They were interpolated to 4×4×4 wavevectors, with the long-ranged forces of the Born charges. A mode's diffusivity sums its couplings to the others by the heat flux, and we gave that sum's delta function a Gaussian's standard deviation of 1.2 meV, which is four spacings of the lower half of the modes. The modes have Bose–Einstein statistics, and the structure is frozen at every temperature. Anharmonicity, the long free paths of sound waves, any electrons' heat and a film's interfaces are left out.", "known_error": "It usually reads low, and it failed its check on films. For about 55 bulk oxide glasses at room temperature, it gave a median 0.8 of the measured value, and 0.65 to 1.1 for eight in ten. About a quarter of those were measured as diffusivities, which we multiplied by our own heat capacities. For 19 oxide and nitride films the median was 0.8 too, but that range was 0.5 to 1.6, and it predicted the changes between one laboratory's films no better than assuming none. In–Zn and In–Ga–Zn oxides read 0.45 to 0.75, and no oxide of Hf or Zr could be checked. Other temperatures are nearly unchecked, and the cold values can be much lower still, as Si₃N₄'s was at 100 K.", "at_300_k_w_per_m_k": 0.812, "along_x_y_and_z_at_300_k_w_per_m_k": [0.788, 0.806, 0.842], "by_temperature_w_per_m_k": {"100 K": 0.387, "150 K": 0.538, "200 K": 0.657, "250 K": 0.746, "300 K": 0.812, "400 K": 0.896, "500 K": 0.944, "600 K": 0.973}}, "dielectric_response": {"method": "Perturbation theory in r²SCAN+rVV10 by our DFT code, on a shifted 2×2×2 mesh, with the ions' part from the harmonic modes at Γ. One soft mode can dominate that part in a cell.", "known_error": "These weren't themselves checked against measurements. In 356 oxide cells both constants were a median 2% above those of a method in VASP, whose static constant erred by about 25% against measured oxides. That one was 1.6 to 1.8 times too high for five of nine films with much La or Zr, and only 0.4 to 0.6 of the four highest measured constants, those of Nb₂O₅, SrTa₂O₆, LaLuO₃ and a bismuth borate.", "electronic_dielectric_constant": 5.05, "static_dielectric_constant": 18.4, "mean_born_charges_e": {"Al": 2.99, "Hf": 4.8, "N": -3.13, "O": -2.51, "Zr": 5.19}}, "run_times": ["r²SCAN+rVV10 relaxation, perturbation theory with a field and Allen–Feldman sums in our DFT code (98 atoms): 697 s on 16 vCPUs (AMD EPYC)."]}